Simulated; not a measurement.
{"formula": "GaSi23", "space_group": "Pm-3n", "property": "surface energy and work function", "of": {"face": "(1 1 0)", "terminations": ["Si, with Si at 0.54 Å and 2 Si at 0.96 Å beneath it as cut", "Si, with 2 Si at 0.42 Å, 2 Si at 0.84 Å, Si at 1.26 Å and Si at 1.69 Å beneath it as cut"]}, "method": {"name": "r²SCAN on a slab", "program": "dft"}, "notes": ["The cut breaks 8.2 Si–Si (2.35 to 2.38 Å) bonds per nm², for the two new faces together.", "The slab's two sides differ, so its energy and stress are their means, and any pair of numbers is in the order of the terminations.", "The slab is bare and stoichiometric. A learned potential (PET-OMat) chose its cut and starting positions, from which r²SCAN relaxed it, with its middle held."], "caution": "Some of these results are doubtful; see the notes after them.", "values": {"mean_surface_energy_J_per_m2": null, "work_function_eV": null}, "structure": {"cell": {"a": 10.19}, "sites": [["Ga", "2a", 0, 0, 0], ["Si", "6c", 0.25, 0, 0.5], ["Si", "16i", 0.1833, 0.1833, 0.1833], ["Si", "24k", 0, 0.3081, 0.1171]], "relaxed_in": "r²SCAN", "starting_structure": "a calculated one from the Alexandria database", "slab": {"atoms": 96, "thickness_A": 14.4, "surface_cell": {"a": 10.19, "b": 14.41, "gamma": 90.0}}}, "ground_state": {"method": "r²SCAN", "program": "dft", "energy_above_hull_meV_per_atom": 132, "magnetic_order": "none"}, "notes_on_the_results": {"notes": ["More than 3.5 Å below the face, neighbouring atoms move 0.5 Å against each other as the slab relaxes, so it may no longer be a piece of this crystal. So its figures are unreliable, and none is given as a value.", "The remaining notes are on the crystal's structure and ground state.", "The ground state's Fermi level lies about 0.3 eV above a gap of about 0.9 eV, with 2 electrons between them for every 48 atoms."], "on_the_method": {"known_error": "None applies, since it gives no value."}}, "run_times": {"this_property": ["The learned potential PET-OMat, first guess at the structure, which DFT may not use (48 atoms): 8 s on 4 vCPUs (Intel Xeon).", "The learned potential PET-OMat, screening and relaxations of candidate slabs, 4 runs: from 1.7 min (at most 112 atoms, 1 face) to 8.5 min (at most 200 atoms, 4 faces) on 16 vCPUs, summing to 16 min.", "r²SCAN relaxation in a fixed cell, 5 runs (cell with vacuum): from 45 s (48 atoms, 16 k-points, 6 steps) to 1.9 min (96 atoms, 12 k-points, 10 steps) on 16 vCPUs (AMD EPYC), summing to 6.1 min.", "r²SCAN single point, 5 runs: from 37 s (48 atoms, 36 k-points, cell with vacuum) to 93 s (96 atoms, 24 k-points, cell with vacuum) on 16 vCPUs (AMD EPYC), summing to 5.7 min.", "r²SCAN single point, 3 runs (48 atoms): from 52 s (192 k-points) to 2.1 min (252 k-points) on 4 vCPUs, summing to 4.6 min.", "Together these used 7.8 vCPU-hours.", "These runs were for 5 cuts of its faces together."]}}